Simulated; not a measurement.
{"formula": "Na2Mn2Cl3F3", "space_group": "R32", "property": "relaxed structure and formation energy", "method": {"name": "r²SCAN+U (U = 1.7 eV on Mn)", "program": "dft", "known_error": "On oxides and halides with a U in our tests, it missed measured formation enthalpies by 0.03 eV per atom and volumes by 1% on average. Its competing phases and elements may have used any of our builds. Put on one zero, their energies agreed within 0.13 meV per atom in nine of ten, but about one magnetic run in fifty ended in another state."}, "notes": ["A learned potential took the relaxation's first steps, and DFT finished it. No distortion of lower symmetry was looked for, except any that an order of spins or orbitals brings, so the crystal may be unstable against one.", "The hull is built from a list of measured and predicted phases of these elements, in the same method. Most of those were relaxed by a learned potential and then loosely by DFT, which in a few left the potential's cell as it was.", "The energies of the metals with a U, and of O₂, F₂ and Cl₂, each have a shift that is fitted to measured formation enthalpies.", "In our tests on fluorides of Cr and Co, the method favoured the metal's higher valence by about 0.2 eV per metal atom, which bears on the energy above the hull.", "The formation energy is relative to bcc Na, Mn's fitted energy, Cl₂'s fitted energy and F₂'s fitted energy.", "Our list of phases has no other structure of this formula, so none was compared.", "In our tests on five chlorides and bromides, the gap in r²SCAN with a U was up to 1.5 eV too narrow. We have tested no fluoride, whose gap may be several eV too narrow.", "r²SCAN+U can choose the wrong magnetic order, or give one to a crystal that really has none."], "structure": {"cell": {"a": 6.227, "c": 16.178}, "sites": [["Na", "6c", 0, 0, 0.1366], ["Mn", "6c", 0, 0, 0.4095], ["Cl", "9d", 0.3161, 0, 0], ["F", "9e", 0.7422, 0, 0.5]], "relaxed_in": "r²SCAN+U (U = 1.7 eV on Mn)", "before_relaxation": {"source": "a calculated one, made by putting other elements into a structure from the Materials Project or the Crystallography Open Database and relaxing it with the learned potential PET-OMat", "space_group": "R32", "cell": {"a": 6.299, "c": 16.417}, "sites": [["Na", "6c", 0, 0, 0.136], ["Mn", "6c", 0, 0, 0.4096], ["Cl", "9d", 0.3183, 0, 0], ["F", "9e", 0.7414, 0, 0.5]]}}, "values": {"formation_energy_eV_per_atom": -2.371, "energy_above_hull_meV_per_atom": 41, "band_gap_eV": 4.39, "gap_is_direct": false, "least_direct_gap_eV": 4.41, "density_g_per_cm3": 2.93, "volume_Å3_per_atom": 18.11, "magnetic_order": "antiferromagnetic", "kind_of_order_is_decided_in_this_method": true, "net_moment_μB_per_formula_unit": 0.0, "dimensions_of_bonding": 3, "is_polar": false, "nearest_neighbours_Å": {"Mn–F": 2.17, "Na–F": 2.4, "Mn–Cl": 2.46}, "neighbours": {"Na": "3 F at 2.40 Å and 3 Cl at 2.96 Å", "Mn": "3 F at 2.17 Å and 3 Cl at 2.46 Å [MnF₃Cl₃ octahedron, angles 80 to 97°]", "Cl": "2 Mn at 2.46 Å (125° apart) and 2 Na at 2.96 Å", "F": "2 Mn at 2.17 Å (85° apart) and 2 Na at 2.40 Å"}, "shortest_distances_of_other_pairs_Å": {"Mn–Mn": 2.93, "Na–Na": 3.72, "Na–Mn": 3.73}, "lowest_mixture_of_other_formulas": [{"formula": "Na6MnCl8", "space_group": "Fm-3m", "share_of_atoms": 0.469, "formation_energy_eV_per_atom": -2.003, "structure_is_from": "the Materials Project"}, {"formula": "MnF2", "space_group": "P4_2/mnm", "share_of_atoms": 0.45, "formation_energy_eV_per_atom": -2.953, "structure_is_from": "the Materials Project"}, {"formula": "Na2Mn3Cl8", "space_group": "R-3m", "share_of_atoms": 0.081, "formation_energy_eV_per_atom": -1.778, "structure_is_from": "the Materials Project"}], "energy_above_that_mixture_meV_per_atom": 41}, "notes_on_the_results": {"notes": ["Through its 3 Cl and 3 F, Na shares a face with 1 Na, edges with 3 Mn, and corners with 3 Na (Na–F–Na 102°) and 6 Mn. Through its 3 Cl and 3 F, Mn shares a face with 1 Mn, edges with 3 Na, and corners with 6 Na and 3 Mn (Mn–Cl–Mn 125°).", "Occupations of the d shells' natural orbitals, out of 1 for each spin, with U = 1.7 eV on Mn: Mn, majority 1.00 × 3, 0.99 × 2 and minority 0.08 × 2, 0.03 × 3.", "The band gap is indirect, from a point near k = (0, 0, 0.33) to Γ. At their nearest, the two edges' k-points lie 0.13 Å⁻¹ apart. The least direct gap lies at Γ. Here k is in the reciprocal axes of the conventional cell."]}, "run_times": {"relaxation_and_ground_state": ["r²SCAN+U single point, 12 runs (spin-polarised): from 8 s (10 atoms, 50 k-points, light settings) to 32 s (10 atoms, 6×6×6 k-mesh) on 4 vCPUs (Intel Xeon), summing to 3.6 min.", "r²SCAN+U relaxation (10 atoms, 4×4×4 k-mesh, spin-polarised, 5 steps): 22 s on 4 vCPUs (Intel Xeon).", "r²SCAN+U single point with band energies, 2 runs (10 atoms, 6×6×6 k-mesh, spin-polarised): 17 s (bands at 10 k-points) and 21 s (bands at 81 k-points) on 16 vCPUs (Intel Xeon).", "Together these used 26 vCPU-minutes."]}}